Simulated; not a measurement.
{"formula": "Cs6HBr2Cl3", "space_group": "C2/m", "property": "band gap", "method": {"name": "HSE06, without phonons or spin–orbit coupling, but for the values that name the coupling", "program": "dft"}, "notes": ["Coordinates of k are in the reciprocal axes of the conventional cell."], "values": {"band_gap_eV": 4.2, "gap_type": "indirect", "valence_top_at": "zone-boundary point k = (0.5, 0.5, −0.5)", "conduction_bottom_at": "Γ", "least_direct_gap_eV": 4.4, "least_direct_gap_at": "Γ", "band_gap_with_spin_orbit_eV": 4.2}, "structure": {"cell": {"a": 21.428, "b": 4.926, "c": 9.868, "beta": 103.26}, "sites": [["Cs", "4i", 0.1604, 0, 0.0722], ["Cs", "4i", 0.1642, 0, 0.5929], ["Cs", "4i", 0.4955, 0, 0.2362], ["H", "2a", 0, 0, 0], ["Br", "4i", 0.3351, 0, 0.6671], ["Cl", "2c", 0, 0, 0.5], ["Cl", "4i", 0.3297, 0, 0.162]], "relaxed_in": "r²SCAN+rVV10", "starting_structure": "a calculated one from the Alexandria database"}, "ground_state": {"method": "r²SCAN+rVV10", "program": "dft", "energy_above_hull_meV_per_atom": 49, "band_gap_eV": 3.55, "magnetic_order": "none"}, "notes_on_the_results": {"notes": ["Spin–orbit coupling doesn't change the gap in r²SCAN on this structure, and so is taken not to change HSE06's."], "on_the_method": {"known_error": "In our tests on ten ionic halides to which it gave 4 to 6 eV, HSE06 was 1.1 to 2.6 eV narrower than the measured band gap."}}, "run_times": {"this_property": ["HSE06 single point with band energies (12 atoms, 15 k-points, bands at 6 k-points): 29 s on 16 vCPUs (Intel Xeon).", "r²SCAN single point (12 atoms, 25 k-points): 19 s on 4 vCPUs (Intel Xeon).", "r²SCAN single point (12 atoms, 96 k-points): 11 s on 16 vCPUs (Intel Xeon).", "r²SCAN single point with band energies, 2 runs (12 atoms, 25 k-points): 21 s (bands at 60 k-points) and 21 s (bands at 50 k-points) on 16 vCPUs (Intel Xeon).", "r²SCAN+SOC single point with band energies (12 atoms, 25 k-points, with a search for the band edges over many further k-points): 21 s on 16 vCPUs (Intel Xeon).", "Together these used 29 vCPU-minutes.", "Of these, the runs added for a study of the band edges with spin–orbit coupling (methods run: r²SCAN, r²SCAN+SOC) used 21 vCPU-minutes.", "A calculation may also rest on runs that weren't added for it."]}}